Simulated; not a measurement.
{"formula": "Ba3Sr2Mg2Au4", "space_group": "P-3m1", "property": "plasma frequency and Fermi velocity", "method": {"name": "r²SCAN+rVV10", "program": "The DFT code and BoltzTraP2 26.3.1", "known_error": "In our tests on 28 metals, its plasma frequencies missed the measured ones by 13% in the median and were mostly too high, most of all in the magnets Fe and FeSn, at 1.7 and 2.6 times the measured."}, "notes": ["BoltzTraP2 interpolated the bands from 3752 irreducible k-points. The sums over the Fermi surface are at 300 K, without spin–orbit coupling. The plasma frequency is Drude's, unscreened. All electrons are taken to have one mean free path λ, which isn't calculated. Correlations that make electrons heavier are left out."], "structure": {"cell": {"a": 4.715, "c": 19.69}, "sites": [["Ba", "1a", 0, 0, 0], ["Ba", "2c", 0, 0, 0.2432], ["Sr", "2d", "1/3", "2/3", 0.4164], ["Mg", "2d", "1/3", "2/3", 0.8773], ["Au", "2d", "1/3", "2/3", 0.1204], ["Au", "2d", "1/3", "2/3", 0.6614]], "relaxed_in": "r²SCAN+rVV10", "starting_structure": "a calculated one from the Alexandria database"}, "values": {"plasma_frequency_eV": 2.61, "rms_fermi_velocity_1e5_m_per_s": 4.02, "resistivity_times_mean_free_path_1e-16_ohm_m2": 33.0, "lowest_plasma_frequency_eV": 1.98, "highest_plasma_frequency_eV": 2.87, "resistivity_times_mean_free_path_along_best_axis_1e-16_ohm_m2": 28.8, "resistivity_times_mean_free_path_along_worst_axis_1e-16_ohm_m2": 46.7}, "ground_state": {"method": "r²SCAN+rVV10", "program": "dft", "energy_above_hull_meV_per_atom": 89, "magnetic_order": "none"}, "notes_on_the_results": {"notes": ["The plasma frequency is 2.87 eV in the ab plane and 1.98 along c, with a root mean square of 2.61. On their own k-mesh, these sums have 0.55 states per eV and atom at the Fermi level.", "The resistivity times λ is 28.8 × 10⁻¹⁶ Ω m² in the ab plane and 46.7 along c, with a harmonic mean of 33.0."]}, "run_times": {"this_property": ["r²SCAN+rVV10 single point with band energies, 15 runs (11 atoms, 144 k-points): from 9 s (bands at 27 k-points) to 69 s (bands at 938 k-points) on 16 vCPUs (AMD EPYC), summing to 9.4 min.", "BoltzTraP2, band interpolation and Boltzmann transport, 5 runs (11 atoms, 8 bands): from 4 s (27 irreducible k-points) to 15 s (1,293 irreducible k-points) on 4 vCPUs (AMD EPYC), summing to 34 s.", "BoltzTraP2, band interpolation and Boltzmann transport (11 atoms, 8 bands, 3,752 irreducible k-points): 61 s on 32 vCPUs (AMD EPYC).", "Together these used 3.1 vCPU-hours."]}}